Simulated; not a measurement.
{"formula": "CsBi(CO3)2", "space_group": "C2/c", "property": "orbital make-up of the electronic states", "method": {"name": "r²SCAN, with Löwdin's projections of the states", "program": "our DFT code", "known_error": "In our tests on 61 crystals, our DFT code and VASP agreed within 0.05 eV on a centre and 1 point on a share nine times in ten, but another choice of orbitals often changes a share by 10 to 60% of itself, and typically moves a centre by 0.1 eV, or by 0.3 for an early metal's d and 0.7 for a metal's p."}, "notes": ["Our DFT code projects the states on free atoms' orbitals, made orthogonal by Löwdin's method, and our own script averages over energy, so counts and shares are approximate.", "A shell's centre is the mean energy of the middle 80% of its filled states, over all its element's atoms, and its marks are the means around their 10% and 90% points. Its count includes its share of the bonds, so a formally empty shell has one too.", "What a shell has below the lowest energy that is counted, as in the 2s bands of N, O and F, is left out, so its count can be short.", "Energies are from the valence-band top, and states are counted down to −12 eV, or −17 for Cs 5p and Bi 6s. A shell may have gaps between its marks, so its centre is a mean and needn't be a level. Weight in a distant band can pull a mark far out, and the centre too.", "The shares of the highest filled and the lowest empty state are means over any states that are degenerate with them. Those within 0.3 eV can differ, since a flatter band nearby can outweigh that state.", "The rest of the states lies in shells that aren't named, such as most elements' outer s, or in no orbital, as between the atoms. Most metals' empty p shells aren't projected on, so their neighbours' counts and shares take in part of that weight.", "The empty d shell of Cs isn't projected on, so the other atoms' shares take in part of that weight.", "These states are calculated without spin–orbit coupling, which would split Bi 6p and Cs 5p.", "The remaining notes are on the crystal's structure and ground state.", "With spin–orbit coupling a gap in r²SCAN is usually too narrow, so it needn't be nearer the real one than the gap without."], "caution": "The crystal's structure or ground state is in some doubt; see the notes after the results.", "values": {"filled_shells": {"Cs 5p": {"electrons_per_atom": 6.0, "centre_eV": -6.02, "lower_mark_eV": -6.7, "upper_mark_eV": -4.9}, "Bi 6s": {"electrons_per_atom": 1.9, "centre_eV": -8.18, "lower_mark_eV": -10.2, "upper_mark_eV": -1.3}, "Bi 6p": {"electrons_per_atom": 1.2, "centre_eV": -4.14, "lower_mark_eV": -7.6, "upper_mark_eV": -1.3}, "C 2p": {"electrons_per_atom": 1.4, "centre_eV": -5.67, "lower_mark_eV": -6.8, "upper_mark_eV": -4.7}, "O 2p": {"electrons_per_atom": 4.8, "centre_eV": -2.94, "lower_mark_eV": -7.0, "upper_mark_eV": -0.4}}, "shares_within_0.3_eV_of_the_valence_band_top_percent": {"O 2p": 96, "Bi 6s": 2, "the rest": 2}, "shares_within_0.3_eV_of_the_conduction_band_bottom_percent": {"Bi 6p": 61, "O 2p": 13, "C 2p": 10, "the rest": 16}, "shares_of_the_highest_filled_state_percent": {"O 2p": 93, "Bi 6s": 5, "the rest": 2}, "shares_of_the_lowest_empty_state_percent": {"Bi 6p": 60, "C 2p": 13, "O 2p": 12, "the rest": 15}}, "structure": {"cell": {"a": 9.333, "b": 9.734, "c": 7.458, "beta": 111.92}, "sites": [["Cs", "4e", 0, 0.1055, 0.25], ["Bi", "4e", 0, 0.5867, 0.25], ["C", "8f", 0.2145, 0.3853, 0.2504], ["O", "8f", 0.0749, 0.394, 0.1125], ["O", "8f", 0.1918, 0.207, 0.7447], ["O", "8f", 0.2425, 0.4808, 0.3805]], "relaxed_in": "r²SCAN", "starting_structure": "a calculated one from the Alexandria database"}, "ground_state": {"method": "r²SCAN", "program": "our DFT code", "energy_above_hull_meV_per_atom": 12, "magnetic_order": "none"}, "notes_on_the_results": {"notes": ["Cs 5p nowhere holds most of the states, so it has no band of its own.", "The remaining notes are on the crystal's structure and ground state.", "The crystal lies 12 meV per atom above another structure of this formula, one built by analogy with a form of CsGdC₂O₆, in space group P-1.", "Without spin–orbit coupling, a wide gap in r²SCAN of an oxide of Bi is typically within about 10% of the measured edge of absorption."]}, "run_times": {"this_property": ["Our DFT code, r²SCAN single point with density of states (20 atoms, 4×4×4 k-mesh, 648-point k-mesh for the density of states): 58 s on 16 vCPUs (Intel Xeon)."]}}